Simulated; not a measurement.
{"formula": "Ca2Ge", "space_group": "Pnma", "property": "point defect", "of": {"defect": "La on Ca's site", "site": ["Ca", "4c", 0.0188, 0.25, 0.1768]}, "method": {"name": "r²SCAN supercell at one k-point, searched from several starting structures in PBEsol, corrected for its size, and set against HSE06's band edges", "program": "VASP 6.6.1, with our DFT code for the band edges and the permittivity, and pydefect 0.10.1 for the correction", "known_error": "Twenty donors' levels were 0.15 eV from measured ones on average, but the seven deeper than 0.1 eV were 0.4 off and the worst 1.4; formation energies were 0.5 eV off for Schottky and Frenkel pairs, nearly all in halides, and a like calculation of neutral oxygen vacancies was 0.8 eV off."}, "notes": ["Charges from +1 to −1 were calculated, in a supercell of 48 atoms whose images lie 11.8 Å apart. There, at one mean-value k-point, away from Γ, VASP relaxed twelve defect structures with PBEsol, and then, with r²SCAN, the best at each charge that the defect held. A relaxation stops, often at its first step in the second functional, once it is predicted to gain under 4 meV more in the first or 8 meV in the second, and that gain is counted. One that runs out of steps may have up to 50 meV left. The size correction (after Kumagai and Oba) uses a static permittivity of 23 to 27 by axis. Of two sites it is on the one that is lowest at a charge of +1, by 0.06 eV in PBEsol. Its other charges were started only there, and on another site its levels may differ.", "Where La has a partly filled d or f shell, its levels are less sure, since r²SCAN misplaces such a shell.", "Only the nearest neighbours are listed, so longer bonds may be left out."], "caution": "Some of these results are doubtful; see the notes after them.", "structure": {"cell": {"a": 7.654, "b": 4.832, "c": 9.015}, "sites": [["Ca", "4c", 0.0188, 0.25, 0.1768], ["Ca", "4c", 0.1531, 0.25, 0.5757], ["Ge", "4c", 0.2536, 0.25, 0.8966]], "relaxed_in": "r²SCAN", "starting_structure": "a calculated one from the Materials Project"}, "values": {"host_band_gap_eV": 0.74, "stable_charges": [1, 0], "transition_levels": [{"charges": "+1/0", "above_valence_band_eV": 0.73, "below_conduction_band_eV": 0.01, "kind": "shallow donor"}], "formation_energy_with_fermi_level_at_valence_band_top_eV": {"+1": -0.29, "0": 0.44}, "formation_energy_with_fermi_level_in_mid_gap_eV": 0.08, "growth_for_these_energies": {"favours_the_defect": "most", "chemical_potentials_from_elements_at_0_K_eV": {"La": -0.08, "Ca": 0.0}, "in_equilibrium_with": ["elemental Ca", "solid La₄Ge₃ (structure by analogy)"]}}, "ground_state": {"method": "r²SCAN", "program": "our DFT code", "energy_above_hull_meV_per_atom": 0, "magnetic_order": "none"}, "notes_on_the_results": {"notes": ["Aligned by the mean electrostatic potential, HSE06's valence-band top lies 0.06 eV below r²SCAN's, and its conduction-band bottom 0.08 eV above r²SCAN's, whose gap is 0.60 eV with the supercell's settings. Unless it is said below, a deep level stays put while those edges move, so its depth changes by that edge's shift.", "The level (+1/0) is shallow: no deeper state of its electron was found by a search that began in PBEsol, and a hydrogen-like model with a calculated band mass of 0.31 free-electron masses binds it by under 0.01 eV.", "At a charge of +1, it has 5 Ge at 3.04 to 3.50 Å and 6 Ca at 3.57 to 3.73 Å, where Ca had 5 Ge at 3.10 to 3.58 Å and 6 Ca at 3.54 to 3.74 Å.", "With the Fermi level at the valence-band top, the formation energy is 1.30 eV at a charge of −1. By these runs that charge is never stable, and in a larger cell the defect may not keep it.", "With the Fermi level less than 0.29 eV above the valence-band top its energy is below zero, so it would form until it had pushed the Fermi level back.", "Another form of this crystal is 1 meV per atom lower, so this one may be unstable to a distortion that this supercell can't hold.", "The remaining notes are on the crystal's structure and ground state.", "At its size, the gap in r²SCAN is typically 20 to 40% too narrow, by our tests, and can be under half the real one."]}, "run_times": {"this_property": ["Our DFT code, r²SCAN single point (12 atoms, 45 k-points): 9 s on 4 vCPUs (AMD EPYC).", "Our DFT code, HSE06 single point with band energies (12 atoms, 54 k-points, bands at 3 k-points): 2.9 min on 16 vCPUs (AMD EPYC).", "Our DFT code, r²SCAN single point with band energies (12 atoms, 72 k-points, bands at 4 k-points): 10 s on 4 vCPUs (AMD EPYC).", "Our DFT code, r²SCAN DFPT Γ-point phonons, permittivity and Born charges with their ground state (12 atoms, 120 k-points, further k-points of its own for the field's response): 1.8 min on 16 vCPUs (AMD EPYC).", "pydefect, finite-size charge corrections, 12 runs: 2 s each on 4 vCPUs, summing to 24 s.", "Its runs, timed or not, include those on the perfect crystal, and any on an element, but not those behind its hull of competing phases."]}}